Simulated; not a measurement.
{"formula": "Sr4Ru4O11", "space_group": "P1", "property": "magnetic moments under pressure", "method": {"name": "r²SCAN, from cells of slightly less and more volume with the shape and atoms relaxed, at 0 K", "program": "dft", "known_error": "In our tests of r²SCAN on three strongly magnetic metals, the net moment's fall with pressure was within 12% of the measured one in two of them, but three times too small in YFe₂, and in 29 crystals whose d ln m/d ln V was 1 or more, another meta-GGA found no magnetic order in half, and typically differed by a factor of two in the rest."}, "notes": ["The remaining notes are on the crystal's structure and ground state.", "Without a U, r²SCAN can turn an insulating oxide or halide with moments into a metal.", "r²SCAN can give a metal moments that are too large, or that the real one lacks, and can choose the wrong order."], "caution": "Some of these results are doubtful; see the notes after them.", "values": {"log_moment_slope_with_log_volume": -0.02, "hydrostatic_bulk_modulus_GPa": 150}, "structure": {"cell": {"a": 5.564, "b": 5.57, "c": 7.833, "alpha": 90.31, "beta": 89.63, "gamma": 90.47}, "sites": [["Sr", "1a", 0, 0, 0], ["Sr", "1a", 0.0138, -0.0119, 0.498], ["Sr", "1a", 0.4761, 0.4753, 1.0025], ["Sr", "1a", 0.4897, 0.4635, 0.4961], ["Ru", "1a", -0.0152, 0.4887, 0.749], ["Ru", "1a", -0.0143, 0.4842, 0.249], ["Ru", "1a", 0.4969, 0.973, 0.2493], ["Ru", "1a", 0.5064, 0.9667, 0.7492], ["O", "1a", -0.0589, 0.456, 0.9945], ["O", "1a", 0.2116, 0.7582, 0.2155], ["O", "1a", 0.24, 0.736, 0.7885], ["O", "1a", 0.2686, 0.2562, 0.2507], ["O", "1a", 0.2418, 0.2404, 0.7477], ["O", "1a", 0.4692, 0.9271, 0.5036], ["O", "1a", 0.542, 0.0052, 0.9952], ["O", "1a", 0.7027, 0.69, 0.2473], ["O", "1a", 0.7473, 0.2226, 0.7098], ["O", "1a", 0.7705, 0.1983, 0.2827], ["O", "1a", 1.0118, 0.5334, 0.5034]], "relaxed_in": "r²SCAN", "starting_structure": "a calculated one from the Open Quantum Materials Database"}, "ground_state": {"method": "r²SCAN", "program": "dft", "energy_above_hull_meV_per_atom": 98, "magnetic_order": "ferromagnetic"}, "notes_on_the_results": {"notes": ["With 2% less and more volume (steps of 0.02 in ln V), and the shape and atoms relaxed, in the same magnetic order, the pressure changes by +3.13 and −2.87 GPa, which is a bulk modulus of 150 GPa. Each 1% of volume changes a by 0.34%, b by 0.45% and c by 0.21%, and the angles too.", "The integral of the spin density's size, which is 0.45 μB per atom, changes by 0.00% when squeezed and by −0.10% when stretched, so d ln m/d ln V is −0.02. The net moment doesn't change.", "Its elastic constants didn't settle whether the structure is mechanically stable, and these results are for it with its symmetry kept.", "The remaining notes are on the crystal's structure and ground state.", "The crystal's relaxation moved far from the starting structure.", "The crystal's structure is within 0.1 Å of space group C2.", "Another structure of this formula, one built by analogy with a form of Sr₄Fe₄O₁₁, in space group Cmmm, lies 8 meV per atom below the crystal.", "The ground state leaves out spin–orbit coupling, which is strong on Ru, and can change or remove the moments, and with them the order and any gap."]}, "run_times": {"this_property": ["r²SCAN relaxation in a fixed cell, 11 runs (19 atoms, 378 k-points, spin-polarised): from 4.9 min (4 steps) to 7.2 min (6 steps) on 16 vCPUs (AMD EPYC), summing to 66 min."]}}